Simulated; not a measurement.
{"formula": "SrAl2Sn2", "space_group": "P-3m1", "property": "Bader charges", "method": {"name": "r²SCAN, with Bader's analysis of the density", "program": "our DFT code", "known_error": "In our tests on over 100 crystals, our DFT code's and VASP's mean charges of an element differed by 0.01 e in the median, and by about 0.3 e at most, in perchlorates, where our DFT code's match a calculation with all the electrons."}, "notes": ["A Bader charge is not an oxidation state: in a salt it's usually smaller, and in an alloy it also counts how the atoms share the space.", "Our own script averages the atoms' charges, and gives any maximum of the density on a bond between two like atoms of a non-metal or metalloid to those atoms.", "Electrons between the atoms, as in an electride, count as an atom's unless the density has a maximum there.", "The values leave out spin–orbit coupling."], "values": {"mean_charges_e": {"Sr": 1.39, "Al": 1.29, "Sn": -1.98}, "mean_basin_volumes_Å3": {"Sr": 21.1, "Al": 14.2, "Sn": 45.4}}, "structure": {"cell": {"a": 4.532, "c": 7.893}, "sites": [["Sr", "1a", 0, 0, 0], ["Al", "2d", "1/3", "2/3", 0.3749], ["Sn", "2d", "1/3", "2/3", 0.7321]], "relaxed_in": "r²SCAN", "starting_structure": "a calculated one from the Alexandria database"}, "ground_state": {"method": "r²SCAN", "program": "our DFT code", "energy_above_hull_meV_per_atom": 45, "magnetic_order": "none"}, "run_times": {"this_property": ["Our DFT code, r²SCAN single point with Bader charges (5 atoms, 847 k-points): 18 s on 4 vCPUs (Intel Xeon)."]}}